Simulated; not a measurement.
{"material": "Ag(111) on RuB₂(210) (ruthenium diboride structure)", "family": "metal films on borides", "design": {"metal": "Ag(111)", "substrate": "RuB2(210)"}, "interface": "Ag(111) on RuB₂(210) (ruthenium diboride structure)", "metal_structure": "fcc", "model": "A clean film on a clean face, at 0 K. It is strained to a common cell with at least six of its atoms to a layer, and never to a smaller one or a multiple of that, even where the two lattices match, so it usually meets the face at many different sites. The work of adhesion is the work to part them, or twice the metal's surface energy if that is less. The contact angle follows from it by the Young–Dupré equation.", "method": "r²SCAN+rVV10 with PAW at 450 eV, in the DFT code. The learned potential PET-MAD searched for the face's reconstruction and the film's placing, and DFT relaxed the lowest that it found, with the ceramic's lower half held and the film's outer layers rigid. There is no dipole correction. Each material's crystal and surface energy, and an insulator's band edges, were calculated once beforehand, and aren't among this design's timed runs.", "check_against_measurements": {"summary": "The work of adhesion was compared with published wetting, mostly read at second hand (Samsonov 1973, Passerone 2006 and 2007, and others). Nearly all is of liquid drops, whose works were divided by 0.78, the median ratio of the liquids' measured tensions to the calculated surface energies. On 18 pairs, changes were 1.21 J/m² off, against 1.36 for predicting none. All 18 were calculated to wet fully, though 13 were measured at over 90°, perhaps on oxidised faces. Each value is then twice the metal's surface energy, whatever the substrate. With one disputed pair, Cu on TiB₂, the method is no better than predicting no change. The height is unchecked. Those pairs are all on TiB₂, ZrB₂ and HfB₂, so the other borides are unchecked, as are films of Sb, Bi and compounds.", "properties": {"work of adhesion": {"bar": "missed, with an error in a change of 1.21 J/m² where at most 0.45 was allowed, and 55% of signs right where 80% were needed", "least_change_taken_as_resolved": "1.3 J/m²"}}}, "known_limit": "The work to part is the strained film's, while the metal's surface energy is the unstrained one. The contact angle, the cap on the work of adhesion and any interface energy therefore mix the two, and may be biased where the strain changes the film's area by over 5%, as it does in this cell. The size of that bias wasn't calculated.", "work_of_adhesion_J_per_m2": 2.44, "work_to_part_J_per_m2": 2.44, "work_to_part_before_sides_relax_J_per_m2": 2.79, "work_to_part_by_PET_MAD_J_per_m2": 2.07, "given_back_as_sides_relax_J_per_m2": {"film": 0.28, "ceramic": 0.07}, "contact_angle_degrees": 14, "metal_surface_energy_J_per_m2": 1.24, "ceramic_surface_energy_mean_of_both_faces_J_per_m2": 2.87, "first_layer_above_highest_ceramic_atom_angstrom": 1.5, "first_layer_to_nearest_ceramic_atom": {"Ag–B": {"least_angstrom": 2.22, "mean_angstrom": 2.56, "film_atoms": 12, "film_atoms_near_the_least": 7, "near_means_within_angstrom": 0.35}, "Ag–Ru": {"least_angstrom": 2.68, "mean_angstrom": 2.98, "film_atoms": 12, "film_atoms_near_the_least": 8, "near_means_within_angstrom": 0.35}}, "in_the_top_angstrom_of_a_cell_of_the_bare_face": "4 B and 2 Ru", "area_angstrom2": 78.3, "film_principal_strains": [-0.0283, -0.0666], "angle_as_laid_between_film_shortest_in_plane_bond_and_face_shortest_repeat_degrees": 0.0, "k_mesh": [3, 3, 1], "crystals": ["RuB₂ is indexed in Pmmn, with a = 2.862 Å, b = 4.634 Å, c = 4.035 Å, as DFT relaxed it. It started from the Crystallography Open Database's entry 1510818, which PET-MAD relaxed first."], "structure_relaxed_by_PET_MAD": {"cell_angstrom": [[0.0, 8.07, 0.0], [-9.7, 0.0, 0.0], [0.0, 0.0, 28.051]], "elements": ["B", "B", "Ru", "Ru", "B", "B", "B", "B", "Ru", "Ru", "B", "B", "B", "B", "Ru", "Ru", "B", "B", "B", "B", "Ru", "Ru", "B", "B", "B", "B", "Ru", "Ru", "B", "B", "B", "B", "Ru", "Ru", "B", "B", "B", "B", "Ru", "Ru", "B", "B", "B", "B", "Ru", "Ru", "B", "B", "B", "B", "Ru", "Ru", "B", "B", "B", "B", "Ru", "Ru", "B", "B", "B", "B", "Ru", "Ru", "B", "B", "B", "B", "Ru", "Ru", "B", "B", "Ag", "Ag", "Ag", "Ag", "Ag", "Ag", "Ag", "Ag", "Ag", "Ag", "Ag", "Ag", "Ag", "Ag", "Ag", "Ag", "Ag", "Ag", "Ag", "Ag", "Ag", "Ag", "Ag", "Ag", "Ag", "Ag", "Ag", "Ag", "Ag", "Ag", "Ag", "Ag", "Ag", "Ag", "Ag", "Ag", "Ag", "Ag", "Ag", "Ag", "Ag", "Ag", "Ag", "Ag", "Ag", "Ag", "Ag", "Ag"], "positions_angstrom": [[-7.988, 1.5, 5.5], [-7.988, 5.534, 5.5], [-8.776, 3.485, 5.869], [-8.776, 7.52, 5.869], [-9.63, 1.512, 5.984], [-9.63, 5.547, 5.984], [-5.334, 2.608, 6.213], [-5.334, 6.643, 6.213], [-6.236, 0.641, 6.396], [-6.236, 4.676, 6.396], [-7.038, 2.615, 6.495], [-7.038, 6.65, 6.495], [-2.745, 1.476, 6.889], [-2.745, 5.511, 6.889], [-3.625, 3.441, 7.104], [-3.625, 7.476, 7.104], [-4.446, 1.464, 7.191], [-4.446, 5.499, 7.191], [-0.1, 2.601, 7.428], [-0.1, 6.636, 7.428], [-1.004, 0.619, 7.597], [-1.004, 4.654, 7.597], [-1.827, 2.602, 7.948], [-1.827, 6.637, 7.948], [-7.137, 1.472, 8.132], [-7.137, 5.507, 8.132], [-7.993, 3.432, 8.489], [-7.993, 7.467, 8.489], [-8.879, 1.478, 8.654], [-8.879, 5.513, 8.654], [-4.507, 2.572, 8.816], [-4.507, 6.607, 8.816], [-5.375, 0.616, 9.084], [-5.375, 4.651, 9.084], [-6.242, 2.572, 9.351], [-6.242, 6.607, 9.351], [-1.871, 1.463, 9.499], [-1.871, 5.498, 9.499], [-2.724, 3.408, 9.83], [-2.722, 7.454, 9.798], [-3.614, 1.454, 10.052], [-3.603, 5.489, 10.028], [-8.938, 2.557, 10.201], [-8.932, 6.594, 10.193], [-0.126, 0.6, 10.377], [-0.123, 4.632, 10.356], [-0.976, 2.555, 10.749], [-0.967, 6.589, 10.714], [-6.291, 1.426, 10.897], [-6.292, 5.454, 10.888], [-7.135, 3.391, 11.215], [-7.132, 7.42, 11.23], [-8.04, 1.424, 11.421], [-8.032, 5.454, 11.409], [-3.658, 2.525, 11.66], [-3.643, 6.576, 11.59], [-4.533, 0.556, 11.818], [-4.502, 4.599, 11.79], [-5.379, 2.549, 12.024], [-5.355, 6.57, 11.954], [-1.045, 1.406, 12.296], [-1.033, 5.439, 12.256], [-1.913, 3.362, 12.571], [-1.89, 7.399, 12.522], [-2.78, 1.369, 12.72], [-2.747, 5.414, 12.609], [-8.149, 2.502, 12.926], [-8.174, 6.533, 12.895], [-9.013, 0.534, 13.044], [-9.023, 4.539, 13.016], [-0.121, 2.516, 13.414], [-0.121, 6.54, 13.384], [-13.379, 8.294, 14.604], [-15.921, 9.595, 14.057], [-8.276, 8.253, 15.62], [-10.941, 9.613, 15.227], [-13.607, 10.962, 15.192], [-15.933, 12.28, 14.011], [-8.33, 10.936, 15.424], [-10.912, 12.288, 15.271], [-13.356, 5.529, 14.638], [-15.892, 6.92, 14.053], [-8.316, 5.593, 15.492], [-10.914, 6.933, 15.316], [-12.875, 6.91, 17.432], [-15.225, 8.346, 16.666], [-7.638, 6.9, 17.9], [-10.266, 8.25, 17.763], [-12.722, 9.571, 17.581], [-15.094, 10.96, 17.667], [-7.759, 9.606, 17.899], [-10.253, 10.945, 17.733], [-12.724, 12.326, 17.619], [-15.252, 5.487, 16.616], [-7.78, 12.297, 17.838], [-10.261, 5.584, 17.747], [-11.792, 5.566, 20.198], [-14.217, 6.911, 20.198], [-6.942, 5.566, 20.198], [-9.367, 6.911, 20.198], [-11.792, 8.256, 20.198], [-14.217, 9.601, 20.198], [-6.942, 8.256, 20.198], [-9.367, 9.601, 20.198], [-11.792, 10.946, 20.198], [-14.217, 12.291, 20.198], [-6.942, 10.946, 20.198], [-9.367, 12.291, 20.198], [-13.408, 8.256, 22.551], [-15.834, 9.601, 22.551], [-8.558, 8.256, 22.551], [-10.984, 9.601, 22.551], [-13.408, 10.946, 22.551], [-15.834, 12.291, 22.551], [-8.558, 10.946, 22.551], [-10.984, 12.291, 22.551], [-13.408, 5.566, 22.551], [-15.834, 6.911, 22.551], [-8.558, 5.566, 22.551], [-10.984, 6.911, 22.551]]}, "structure_relaxed_by_DFT": {"cell_angstrom": [[0.0, 8.07, 0.0], [-9.7, 0.0, 0.0], [0.0, 0.0, 28.051]], "elements": ["B", "B", "Ru", "Ru", "B", "B", "B", "B", "Ru", "Ru", "B", "B", "B", "B", "Ru", "Ru", "B", "B", "B", "B", "Ru", "Ru", "B", "B", "B", "B", "Ru", "Ru", "B", "B", "B", "B", "Ru", "Ru", "B", "B", "B", "B", "Ru", "Ru", "B", "B", "B", "B", "Ru", "Ru", "B", "B", "B", "B", "Ru", "Ru", "B", "B", "B", "B", "Ru", "Ru", "B", "B", "B", "B", "Ru", "Ru", "B", "B", "B", "B", "Ru", "Ru", "B", "B", "Ag", "Ag", "Ag", "Ag", "Ag", "Ag", "Ag", "Ag", "Ag", "Ag", "Ag", "Ag", "Ag", "Ag", "Ag", "Ag", "Ag", "Ag", "Ag", "Ag", "Ag", "Ag", "Ag", "Ag", "Ag", "Ag", "Ag", "Ag", "Ag", "Ag", "Ag", "Ag", "Ag", "Ag", "Ag", "Ag", "Ag", "Ag", "Ag", "Ag", "Ag", "Ag", "Ag", "Ag", "Ag", "Ag", "Ag", "Ag"], "positions_angstrom": [[-7.988, 1.5, 5.5], [-7.988, 5.534, 5.5], [-8.776, 3.485, 5.869], [-8.776, 7.52, 5.869], [-9.63, 1.512, 5.984], [-9.63, 5.547, 5.984], [-5.334, 2.608, 6.213], [-5.334, 6.643, 6.213], [-6.236, 0.641, 6.396], [-6.236, 4.676, 6.396], [-7.038, 2.615, 6.495], [-7.038, 6.65, 6.495], [-2.745, 1.476, 6.889], [-2.745, 5.511, 6.889], [-3.625, 3.441, 7.104], [-3.625, 7.476, 7.104], [-4.446, 1.464, 7.191], [-4.446, 5.499, 7.191], [-0.1, 2.601, 7.428], [-0.1, 6.636, 7.428], [-1.004, 0.619, 7.597], [-1.004, 4.654, 7.597], [-1.827, 2.602, 7.948], [-1.827, 6.637, 7.948], [-7.137, 1.472, 8.132], [-7.137, 5.507, 8.132], [-7.993, 3.432, 8.489], [-7.993, 7.467, 8.489], [-8.879, 1.478, 8.654], [-8.879, 5.513, 8.654], [-4.507, 2.572, 8.816], [-4.507, 6.607, 8.816], [-5.375, 0.616, 9.084], [-5.375, 4.651, 9.084], [-6.242, 2.572, 9.351], [-6.242, 6.607, 9.351], [-1.871, 1.463, 9.499], [-1.871, 5.498, 9.499], [-2.727, 3.423, 9.806], [-2.727, 7.465, 9.787], [-3.611, 1.469, 10.048], [-3.602, 5.504, 10.024], [-8.929, 2.554, 10.194], [-8.921, 6.591, 10.189], [-0.124, 0.597, 10.385], [-0.12, 4.632, 10.367], [-0.97, 2.559, 10.725], [-0.964, 6.592, 10.703], [-6.276, 1.445, 10.892], [-6.275, 5.472, 10.886], [-7.132, 3.41, 11.201], [-7.128, 7.437, 11.217], [-8.018, 1.437, 11.411], [-8.014, 5.47, 11.399], [-3.658, 2.555, 11.652], [-3.64, 6.609, 11.604], [-4.509, 0.596, 11.797], [-4.468, 4.627, 11.775], [-5.374, 2.563, 12.057], [-5.351, 6.575, 11.999], [-1.052, 1.427, 12.286], [-1.035, 5.456, 12.249], [-1.88, 3.398, 12.498], [-1.851, 7.432, 12.476], [-2.769, 1.43, 12.761], [-2.739, 5.466, 12.661], [-8.132, 2.51, 12.924], [-8.15, 6.531, 12.909], [-9.002, 0.548, 13.02], [-9.01, 4.559, 12.99], [-0.108, 2.528, 13.396], [-0.106, 6.532, 13.386], [-13.36, 8.301, 14.587], [-15.903, 9.616, 14.099], [-8.3, 8.282, 15.582], [-10.929, 9.631, 15.224], [-13.571, 10.959, 15.136], [-15.936, 12.307, 13.966], [-8.321, 10.966, 15.424], [-10.907, 12.311, 15.207], [-13.368, 5.549, 14.68], [-15.886, 6.945, 14.1], [-8.331, 5.609, 15.469], [-10.94, 6.956, 15.309], [-12.876, 6.917, 17.466], [-15.204, 8.322, 16.655], [-7.653, 6.913, 17.843], [-10.254, 8.261, 17.72], [-12.715, 9.578, 17.561], [-15.082, 10.96, 17.602], [-7.74, 9.616, 17.842], [-10.241, 10.957, 17.683], [-12.72, 12.333, 17.553], [-15.257, 5.49, 16.616], [-7.764, 12.307, 17.802], [-10.255, 5.589, 17.686], [-11.774, 5.571, 20.11], [-14.199, 6.916, 20.11], [-6.924, 5.571, 20.11], [-9.349, 6.916, 20.11], [-11.774, 8.26, 20.11], [-14.199, 9.606, 20.11], [-6.924, 8.26, 20.11], [-9.349, 9.606, 20.11], [-11.774, 10.95, 20.11], [-14.199, 12.295, 20.11], [-6.924, 10.95, 20.11], [-9.349, 12.295, 20.11], [-13.391, 8.26, 22.463], [-15.816, 9.605, 22.463], [-8.541, 8.26, 22.463], [-10.966, 9.605, 22.463], [-13.391, 10.95, 22.463], [-15.816, 12.295, 22.463], [-8.541, 10.95, 22.463], [-10.966, 12.295, 22.463], [-13.391, 5.571, 22.463], [-15.816, 6.916, 22.463], [-8.541, 5.571, 22.463], [-10.966, 6.916, 22.463]]}, "notes_on_the_results": {"warnings": ["In every placing that PET-MAD tried, some atom left its layer, so this interface is not abrupt."]}, "run_times": ["search of a film's placings with PET-MAD (120 atoms): 111 s on 16 vCPUs (AMD EPYC).", "r²SCAN+rVV10 relaxation of a slab, 5 runs (48 to 120 atoms): 46 to 650 s each on 16 vCPUs (AMD EPYC, Intel Xeon)."]}